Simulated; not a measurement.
{"formula": "Ca2NiPaO6", "space_group": "C2/m", "property": "effective masses", "method": {"name": "r²SCAN+U without spin–orbit coupling or phonons, as the bare bands' conductivity masses, averaged over each edge's carriers at 300 K", "program": "The DFT code and BoltzTraP2 26.3.1", "known_error": "We have no test on magnets or on bands as narrow as its electrons', whose masses depend strongly on the functional and the U, and whose real carriers often hop as small polarons."}, "notes": ["A carrier's mass is the harmonic mean over directions.", "The distance to the next band is the least at one k-point, among the states within 0.1 eV of the edge.", "The moments are held in their order, which a real crystal may have lost at 300 K. Another order, even of nearly the same energy, can halve or double a heavy mass.", "Values are capped at 50 mₑ. A heavier mass is only rough, and the interpolation's noise can make it far too light.", "These masses can depend strongly on the U, and with the same U two codes differed by a quarter in one of our tests. Real carriers in such a crystal may hop as small polarons, which are left out.", "In reality an actinide's 5f bands are much changed by spin–orbit coupling and by correlation, which are left out, so the figures for any edge that is made of them are only a rough guide.", "The remaining notes are on the crystal's structure and ground state.", "Few compounds of Pa have been made, so a missing competing phase is likelier than usual.", "In our tests on oxides, the gap in r²SCAN with a U missed measured ones by 0.5 eV on average, and was about as often too wide as too narrow.", "r²SCAN+U can choose the wrong magnetic order, or give one to a crystal that really has none."], "caution": "Some of these results are doubtful; see the notes after them.", "values": {"electron_mass_mₑ": 5.2, "electron_masses_by_direction_mₑ": {"along b": 1.8, "at 8° from the normal to the ab plane": 48, "at 8° from a": "over 50"}, "electron_density_of_states_mass_mₑ": 10, "effective_density_of_conduction_states_at_300_K_per_cm3": 8.3e+20, "distance_to_the_next_conduction_band_of_its_spin_eV": 1.5, "hole_mass_mₑ": 2.0, "hole_masses_by_direction_mₑ": {"at 10° from the normal to the bc plane": 0.87, "along b": 4.3, "at 10° from c": 6.9}, "hole_density_of_states_mass_mₑ": 2.5, "effective_density_of_valence_states_at_300_K_per_cm3": 1e+20, "distance_to_the_next_valence_band_of_its_spin_eV": 0.34}, "structure": {"cell": {"a": 9.652, "b": 5.552, "c": 5.603, "beta": 121.07}, "sites": [["Ca", "4i", 0.2591, 0, 0.7923], ["Ni", "2a", 0, 0, 0], ["Pa", "2d", 0, 0.5, 0.5], ["O", "4i", 0.255, 0, 0.3708], ["O", "8j", 0.0631, 0.2367, 0.8326]], "relaxed_in": "r²SCAN+U (U = 2.4 eV on Ni)", "starting_structure": "a calculated one from the Alexandria database"}, "ground_state": {"method": "r²SCAN+U", "program": "dft", "energy_above_hull_meV_per_atom": 118, "magnetic_order": "antiferromagnetic"}, "notes_on_the_results": {"notes": ["Electrons: 1.81 mₑ along b, 47.5 at 8° from the normal to the ab plane and 650 at 8° from a, with a harmonic mean of 5.22. Their density-of-states mass, with all bands and valleys, is 10.3 mₑ. At the edge's own wavevector, the next band of its spin lies 1.56 eV higher. Among the states within 0.1 eV of the edge, that vertical distance falls to about 1.50 eV.", "The gap of these bands, 1.02 eV, is well under HSE06's, 2.41, but HSE06 can overstate the gaps of such compounds, so either may be the nearer.", "The magnetic cell is twice as large as the crystal's primitive cell. That folds the bands, so the next band can be the same one, brought from another wavevector."]}, "run_times": {"this_property": ["r²SCAN+U single point with band energies, 5 runs (20 atoms, 192 k-points, spin-polarised): from 26 s (bands at 59 k-points) to 2.8 min (bands at 263 k-points) on 16 vCPUs, summing to 6.8 min.", "BoltzTraP2, band interpolation and Boltzmann transport (20 atoms, 6 bands, 568 irreducible k-points): 5 s on 4 vCPUs (AMD EPYC).", "Together these used 1.8 vCPU-hours."]}}